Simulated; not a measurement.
{"formula": "Pd4In3Sn", "space_group": "Im-3m", "property": "Mössbauer parameters", "of": {"nucleus": "119Sn"}, "method": {"name": "r²SCAN", "program": "dft", "known_error": "In our tests its isomer shifts missed 27 measured ones by 0.12 mm/s on average, and its splittings were typically a quarter off, and too large for tin(II)."}, "notes": ["The parameters are for atoms at rest. Velocities are for the γ ray of 23.87 keV.", "The isomer shift is against CaSnO₃ or SnO₂, from the density at the nucleus by a straight line that is fitted to the measured shifts of 27 sites. How well it ranks similar crystals hasn't been tested.", "The values leave out spin–orbit coupling."], "values": {"sites": {"Sn": {"isomer_shift_mm_per_s": 1.68, "quadrupole_splitting_mm_per_s": 0}}}, "structure": {"cell": {"a": 6.564}, "sites": [["Pd", "8c", 0.25, 0.25, 0.25], ["In", "6b", 0, 0.5, 0.5], ["Sn", "2a", 0, 0, 0]], "relaxed_in": "r²SCAN", "starting_structure": "a calculated one from the Alexandria database"}, "ground_state": {"method": "r²SCAN", "program": "dft", "energy_above_hull_meV_per_atom": 49, "magnetic_order": "none"}, "notes_on_the_results": {"notes": ["By Löwdin's projections, Sn's valence shell holds 1.29 s and 2.64 p electrons. These counts move charge from anions to cations, so they compare only between sites with like neighbours, and to about 0.03 electron. In a few test crystals an s electron was worth about +3.6 mm/s of shift, and a p electron −0.4."]}, "run_times": {"this_property": ["r²SCAN single point with electric field gradients, 2 runs (8 atoms): 6 s (11×11×11 k-mesh) and 10 s (15×15×15 k-mesh) on 4 vCPUs (AMD EPYC).", "r²SCAN single point (8 atoms, 9×9×9 k-mesh): 6 s on 4 vCPUs (AMD EPYC).", "Together these used 88 vCPU-seconds."]}}